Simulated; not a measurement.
{"film": "Ni", "face": "Ni(111)", "precursor": "Ni(dmap)2", "co_reactants": ["O2", "CH3OH"], "abbreviations": {"Hdmap": "1-dimethylamino-2-propanol, C5H13NO", "dmap": "1-dimethylamino-2-propoxide, C5H12NO"}, "about": "A calculated cycle of thermal atomic layer deposition (ALD), in growth on one face of the film itself, so it says nothing of nucleation on another material. Its values are calculated, and use a measurement only where they say so. The precursor and the process may never have been tried, and volatility wasn't calculated. * marks an adsorbed species, (g) a gas and (s) a solid. Formulas show which atoms are joined, and no multiple bonds.", "caveat": "In rev-vdW-DF2's tests of this slab with Cl, CO and an adatom, a finer k-mesh than the energies' moved an energy of adsorption by up to 0.01 eV (0.8%), a wider cell (where the site was the same) by 0.007 eV (0.4%), and more held layers by 0.01 eV (0.6%), where the percentages are of those energies' mean size. r²SCAN+rVV10 makes the clean slab a stronger magnet than rev-vdW-DF2 does (0.81 μB an atom against 0.65), and can stand apart on it: counted from CH₄ and H₂, it puts a C atom 0.48 eV higher, against at most 0.13 on the pure metals without spin.", "series": ["Thermal ALD on Ni(111) with O2 and then CH3OH, in which the metal's precursor changes", "Thermal ALD on Ni(111) from Ni(dmap)2, in which the co-reactant changes", "Thermal ALD from Ni(dmap)2 and O2 and then CH3OH, in which the film or its face changes"], "conditions": "Ni(dmap)2 at 10 Pa for 2 s, then O2 at 100 Pa for 10 s, then CH3OH at 100 Pa for 10 s, each followed by 5 s in vacuum.", "method": {"slab": "The slab was cut from the crystal at rev-vdW-DF2's lattice (a = 3.497 Å), and is 6.1 Å thick, with its lowest 50% of atoms held. It's a magnet in rev-vdW-DF2, with up to 0.7 μB on an atom, and the learned potentials that proposed its structures take no spin.", "dft": "Plane-wave PAW DFT in our DFT code. Each adsorbed fragment and each step was calculated alone on a slab about 11 to 14 Å wide. Learned potentials proposed poses and paths, and rev-vdW-DF2 gave the structures and the adsorbates' harmonic vibrations. r²SCAN+rVV10, optB88-vdW and RPBE are single points on those. optB88-vdW is close kin to rev-vdW-DF2, so their agreement shows little. RPBE has no dispersion, and can leave a molecule unbound on those structures, which acts as a false barrier to its landing, so its kinetics means little for bulky precursors.", "network": "The steps were listed by rule: the loss of each ligand, the scissions of small fragments, chosen transfers of H and of ligands, and the ways to volatile products. A step outside that list may be faster. A metal complex or silane that any of our cycles doses is taken only in the pose in which it lands, even where a step makes it on the face. Some have a form that is lower by 0.2 to about 2 eV, so such a step can be far too slow. A larger ligand breaks down only by the one or two routes that a rough search with the learned potential PET-MAD found easiest, and takes H in one order. That choice matters: for one Ru precursor, adding other cycles' carbon fragments cut the growth 7 to 600 times, and the precursor's own deposition thousands of times.", "rates": "Harmonic transition-state theory, on the adsorbates' own modes less a saddle's lowest, with those under 50 cm⁻¹ raised to that, and ideal gases with their full entropy. There's no tunnelling, and equivalent paths count once. Diffusion and a molecule's landing in its adsorbed state are assumed to have no barrier. An atom joins or leaves a solid, with no barrier, as a bare adatom. On a flat face a lone one usually lies well above the solid, so the last ligand may leave more easily at a real step or island. A metal atom can also do so with one of the face's O, as at a kink, and in a further run with one halogen. Either can give etching, which may or may not be real. Where DFT's layers of a compound film's own elements, or of Al or Zn, gather into islands, atoms also pass straight between those and the solids, which can speed etching as well as growth, though a step's values are a lone adatom's. Other atoms first have to leave theirs.", "simulation": "Our own mean-field rate equations, with 15 sites a nm² and nothing fitted to measurements, ran from the clean face for up to 100 cycles. Residues can go on building up for thousands, so even a growth that isn't marked as still changing may later fall, or stop. By-products never return, one with a metal, Si or B but no C or H leaves no faster than its vapour pressure in that functional allows (where it isn't also a reactant, and the calculated solids and 100 Pa of O2 can make it up; RPBE's is often many powers of ten above the others', and can give false etching), and the face keeps its structure. In a cycle, residues stay on top and block the face, and a solid that their chemical potentials favour is only noted. The precursor was also run by itself, on the steps that all its cycles on this face share, and once more with its metal's carbides, nitrides, oxides and phosphides free to grow and one atomic layer of the film within reach. Any carbon of its own can also become graphite, with no barrier, in a third such run, and in no other. In those three its own O, and its N except on a nitride, are crowded as its other fragments are. No other solid has a surface of its own, so the model can miss the growth of an oxide that ends a real window. The cycles ended sooner only where they repeated exactly, or were very slow to integrate. Any others are marked as still changing if their deposit varied by over 5% plus 0.005 atoms a nm² in the last 30, unless they swing. A swing's mean can depend on the time steps. Bare foreign adatoms that are under 1e-20 a site name no solid, unless the face also holds islands of them, or bare carbon chains.", "crowding": "A fragment's binding weakens as in DFT's layers of it, or of one with the same two or more atoms other than H, and steeply beyond the densest, which a small cell can make too sharp for a large ligand. Any other, and NH3, is raised by the layer's spreading pressure times its van der Waals footprint, and if it's volatile by at most its binding. Any attraction in DFT's layers is left out, unless single atoms gather into islands. A gas with a calculated vapour pressure counts as volatile above 1e-4 Pa, a sharp switch that can itself start or stop the growth. Only this cycle's own layers lend their curves, so another cycle on this face may crowd the same fragment differently. A molecule that may lie on top of the layer takes almost no room, so one that evaporates slowly can pile up past a layer. A metal complex's saddle is raised as its reactants are, and any other by the mean of its two sides. There are no hydrogen bonds between unlike species, so NH3 and H2O are hindered too much. In 5678 of our rev-vdW-DF2 calculations of a fragment or a saddle in a layer of another, made after this rule was chosen, the mean rise was 0.52 eV, and 0.80 eV by this rule, whose mean error was 0.50 eV (77% of the rises' mean size). 40% of those layers were of O, CO, Cl or F, and 75% on pure metals. A full layer can jam, since a step's products need their whole size in it, which can give a false lack of growth. Growth can be very sensitive to those sizes: making one residue 7% smaller cut one cycle's a hundredfold, and giving fragments that differ only in H their own sizes, in place of one, moved some onsets by over 200 K, in several functionals alike. The model also assumes that H crowds only H, that bare metal atoms crowd only each other, that a co-reactant's own O, N, halogen, Si, B, Al or Zn species crowd only each other (but for O beside a halide or oxide precursor), and that all the rest crowd each other. In DFT's layers those groups do crowd each other. The assumption stands in for a real layer's defects and for reactions on top of it, so the groups' amounts can add up to more than a real face holds. One further run has a single group. Where a layer was calculated in two cells, and its lone fragment binds more strongly in the wider one than in the narrower, that gain is left out, as is any smaller repulsion."}, "checks_against_measurements": ["This model missed our pass mark against published processes (70% of each outcome right, and temperatures within 50 K, better than guessing their median and 75% in order). So did an earlier version, whose cases guided its changes. It ran at its own doses, on flat faces, and is fitted to no case, but wasn't built blind to any. Growth counted, self-limited or not, at any temperature that the paper tried, unless one foreign solid stayed favoured. The figures are rev-vdW-DF2's. Its new cases are too few for a pass. Of 6 processes that grew the metal, it grew it in 3, but all of those are just old cases with one more dose. In 6 that grew an oxide or a nitride, it grew no metal, but nothing else either. For 7 precursors, its temperatures of decomposition were a mean 219 K from the published ones (42% of the absolute temperature; +162 K with its sign), or 120 K (23%; +40 K) if their carbon can become graphite, against 85 K for guessing their median. Many of the published ones are only upper bounds, and one is disputed. On the old cases, which are no test of the changes, it grew the metal in 19 of the 24 that did (RPBE in 4, and rev-vdW-DF2 in 2 if every adsorbate crowds every other), and wrongly in 3 of the 11 that didn't. It was off by 78 K (16%; +58 K) in 18 lowest reported temperatures of growth, against 47 K for guessing, and by 267 K (50%; +255 K) in 8 of decomposition, or 126 K (24%; +37 K) with graphite, against 86 K. Temperatures outside 50 to 650 °C count as those ends, and without graphite 9 of the 15 precursors didn't decompose below 650 °C. Most of the processes that grew the metal burn the ligands of Ru, Rh or Ir, and none confirms the model's growth from a chloride, or of a silicide or an aluminide.", "The model also missed our pass mark on published processes for Co, Cu, Ni, Pt, W and four nitrides, with no silicide or aluminide among them. They were listed beforehand, but the model was then changed after runs on closely related cycles, and a few weren't calculated. In rev-vdW-DF2 it grew the metal in 13 of 15 that did (7 if every adsorbate crowds every other, and 4 in RPBE), though two of those were only a Cu precursor's own decomposition. The count stayed at 13 until more of nitrogen's steps were added, which made it 14, but that came after these results had been seen, so the gain is no test. It grew the metal in just 2 of 12 more that had been set aside as poorer tests. It grew a conducting nitride in 2 of 10 that did, and only from 450 °C. Of 28 that gave an oxide, another nitride or nothing, it wrongly grew the conductor in 11 (4 with that crowding), and nothing in 14. With O₂ or O₃ as the only co-reactant, all 12 processes of Co, Cu, Ni and W really gave oxides, but it gave the metal in 7. It was off by a mean 122 K (23% of the absolute temperature; +89 K with its sign) in 11 lowest reported temperatures of growth, most of all on the nitrides, against 79 K for guessing their median. In 11 temperatures of decomposition, many only bounds and none on Cu or Ni, it was off by 264 K (51%; +264 K), or 135 K (26%; +84 K) with graphite, against 66 K. Those figures count as 650 °C the 2 that didn't grow below that, and the 7 that didn't decompose (1 with graphite).", "Against the tabulated enthalpies of 26 whole reactions of 12 precursors (halides, carbonyls and RuO₄), for each molecule of precursor, the mean absolute error was 1.57 eV (47% of the mean size) in rev-vdW-DF2, 1.59 (47%) in r²SCAN+rVV10, 1.94 (57%) in optB88-vdW and 1.76 (52%) in RPBE. Every one was too far uphill in every method, so the methods' spread doesn't show this error. VASP repeated three of them in all but RPBE, and was a further 0.05 to 0.36 eV uphill (2% to 13% of the error). In rev-vdW-DF2, 93 differences between them of over 0.3 eV (5.1 on average) were 15% off, and 95% had the right sign. So rev-vdW-DF2 missed our pass mark (0.5 eV and 15%). For 3 that burn two precursors' ligands, the mean absolute error was 5.53 eV (8.9% of the mean size) in rev-vdW-DF2, 4.46 (7.1%) in r²SCAN+rVV10, 5.67 (9.1%) in optB88-vdW and 4.88 (7.8%) in RPBE. So rev-vdW-DF2 missed our pass mark (the same).", "Against 15 barriers of small molecules on Ru, Rh, Ir and NiAl, derived from measurements (three are those of functionals that match molecular beams, one of them RPBE), the mean absolute error was 0.41 eV (46% of the mean size) in rev-vdW-DF2, 0.50 (55%) in r²SCAN+rVV10, 0.35 (39%) in optB88-vdW and 0.16 (18%) in RPBE. On average rev-vdW-DF2 put the 7 from the gas 0.56 eV (77%) too low, the 5 splittings on the surface 0.29 eV (31%) too low and the 3 recombinations 0.28 eV (22%) too high. In rev-vdW-DF2, 29 differences between them of over 0.2 eV (0.87 on average) were 58% off, and 86% had the right sign. So rev-vdW-DF2 missed our pass mark (0.2 eV and 25%, with differences under 50% off and 85% right in sign). RPBE met it. Trends between faces are barely tested. No measured case had a halogen, a precursor or a large ligand, or was on Mo or a silicide.", "Against 9 binding energies of H, O and small molecules on Ru, Rh and Ir, derived from measurements, the mean absolute error was 0.33 eV (29% of the mean size) in rev-vdW-DF2, 0.49 (43%) in r²SCAN+rVV10, 0.33 (29%) in optB88-vdW and 0.29 (25%) in RPBE. In rev-vdW-DF2, all of them were too strong. RPBE's error is mostly that of NH₃ and two alkanes, which it binds too weakly or not at all. In rev-vdW-DF2, 7 differences between them of over 0.2 eV (0.61 on average) were 25% off, and 100% had the right sign. So rev-vdW-DF2 missed our pass mark (0.2 eV and 25%, with differences under 50% off and 85% right in sign). Trends between faces are barely tested. No measured case had a halogen, a precursor or a large ligand, or was on Mo or a compound."], "this_network": {"fragments": 88, "steps": {"with a saddle": 169, "with no saddle on their lowest proposed path": 2, "with an estimated top": 1}, "layers": 17}, "how_steps_are_given": "Each functional's list is the reaction energy and the barrier (electronic, in eV), and log10 of the rate constant per second at 200, 300 and 400 °C. All are for the bare face, and count from reactants that lie apart, so crowding changes them. A rate is the constant times each reactant's coverage, and a landing's is for one site at its dose's pressure. The bonds and the prefactor are rev-vdW-DF2's, and the prefactor goes with the electronic barrier at 300 °C. The lists of fastest steps rank only scissions, chosen transfers and desorption, and not additions or most other reverse steps, which may be faster.", "cycle": {"simulation": "rev-vdW-DF2's at 225 °C", "outcome": "self-limited growth", "its last cycle's balance for each Ni atom, to two figures, without traces but with side reactions, which an endless supply of gas can make huge": "Ni(dmap)2(g) + 1.1 CH3OH(g) + 0.74 O2(g) → Ni(s) + 1.9 CH3N(CH3)CH2C(CH3)O(g) + 1.1 CO2(g) + 0.073 HCN(g) + 0.33 CO(g) + 3.4 H2(g) + 0.2 H2O(g)", "route": "One closed route along that cycle's net flows, for one unit of Ni. Others run beside it, so its net reaction needn't be the balance. On balance this route takes up no O2 and CH3OH.", "net": {"reaction": "Ni(dmap)2(g) → Ni(s) + 2 CH3N(CH3)CH2C(CH3)O(g) + H2(g)", "electronic energy, and free energy at 200, 300 and 400 °C with each gas at 1 bar, in eV": {"rev-vdW-DF2": [1.03, -1.21, -1.61, -2.01], "r²SCAN+rVV10": [1.39, -0.84, -1.24, -1.64], "optB88-vdW": [1.13, -1.11, -1.51, -1.9], "RPBE": [0.17, -2.07, -2.47, -2.86]}, "agreement": "The functionals agree on the sign at 300 °C, where they differ by up to 1.23 eV, or 72% of its mean size.", "by_other_methods": {"about": "Enthalpy at 298 K, partly from measurement. The gases and the solid's free atoms are in each method, in Gaussians, with rev-vdW-DF2's vibrations. The atoms condense by their elements' measured enthalpies of sublimation (CRC Handbook, 2000), and a compound forms from its elements in rev-vdW-DF2. It has no spin–orbit coupling, whose lowering of a heavy atom would put deposition further downhill. No rate or simulation uses it. Against the tabulated enthalpies of 12 reductions of gaseous halides and oxides by H₂, the mean absolute error was 0.46 eV (20% of the mean size) in ωB97M-V, 0.55 (23%) in ωB97M(2) and 0.35 (15%) in CCSD(T). So ωB97M-V missed our pass mark (0.5 eV and 15%). On the 26 reactions by which the slabs' methods were checked, the mean absolute error was 0.72 eV (21% of the mean size) in ωB97M-V, 0.85 (25%) in ωB97M(2) and 0.32 (9.4%) in CCSD(T). On the 3 that burn ligands, the mean absolute error was 1.68 eV (2.7% of the mean size) in ωB97M-V, 1.68 (2.7%) in ωB97M(2) and 0.32 (2.1%) in CCSD(T) (on the 1 that gave a value). No scored case had Rh or Ir. The double hybrid ωB97M(2) can break down on Ni and Co complexes: it gives 4.0 eV for Ni(CO)4 → Ni + 4 CO, over twice CCSD(T)'s 1.9. No scored case had Co.", "enthalpy_at_25_°C_eV": {"CCSD(T)": 1.46, "ωB97M-V": 0.66, "ωB97M(2)": 1.64}}}, "doses": [{"dose": "Ni(dmap)2", "sum": "Ni(dmap)2(g) → Ni(s) + 2 CH3N(CH3)CH2C(CH3)O(g) + H2(g)", "steps": [{"step": "Ni(dmap)2(g) → Ni(dmap)2*", "rev-vdW-DF2": [-2.28, 0.0, 3.7, 3.7, 3.6], "r²SCAN+rVV10": [-2.98, 0.0, 3.7, 3.7, 3.6], "optB88-vdW": [-2.53, 0.0, 3.7, 3.7, 3.6], "RPBE": [0.22, 0.22, -3.9, -3.4, -3.0]}, {"step": "Ni(dmap)2* → Ni(CH3N(CH3)CH2C(CH3)O)(dmap)* + H*", "rev-vdW-DF2": [-0.42, 0.79, 7.4, 8.6, 9.5], "r²SCAN+rVV10": [-0.34, 1.04, 4.7, 6.4, 7.7], "optB88-vdW": [-0.31, 0.86, 6.6, 8.0, 9.0], "RPBE": [0.09, 0.63, 9.1, 10.0, 10.7], "bonds_at_the_saddle": "C–H 1.68 Å", "log10_prefactor": 15.6}, {"step": "Ni(CH3N(CH3)CH2C(CH3)O)(dmap)* → Ni(dmap)* + CH3N(CH3)CH2C(CH3)O*", "note": "Its lowest proposed path had no saddle. Any further barrier is the height of a pose on that path over the lowest one.", "rev-vdW-DF2": [0.13, 0.61, 7.5, 8.7, 9.6], "r²SCAN+rVV10": [0.05, 0.53, 8.3, 9.4, 10.2], "optB88-vdW": [0.16, 0.57, 7.9, 9.0, 9.9], "RPBE": [-0.26, 0.49, 8.8, 9.8, 10.5], "log10_prefactor": 14.1}, {"step": "Ni(dmap)* → Ni* + dmap*", "note": "Its lowest proposed path had no saddle. Any further barrier is the height of a pose on that path over the lowest one.", "rev-vdW-DF2": [0.31, 6.1, 7.0, 7.7], "r²SCAN+rVV10": [0.21, 0.36, 8.0, 8.6, 9.0], "optB88-vdW": [0.31, 0.56, 5.9, 6.9, 7.6], "RPBE": [0.78, 1.17, -0.6, 1.5, 3.0], "log10_prefactor": 11.8}, {"step": "dmap* → CH3N(CH3)CH2C(CH3)O* + H*", "rev-vdW-DF2": [0.16, 0.87, 5.5, 6.9, 7.9], "r²SCAN+rVV10": [0.29, 1.0, 4.2, 5.8, 7.0], "optB88-vdW": [0.25, 0.97, 4.5, 6.1, 7.2], "RPBE": [0.39, 1.01, 4.1, 5.7, 6.8], "bonds_at_the_saddle": "C–H 1.50 Å", "log10_prefactor": 14.6}, {"step": "CH3N(CH3)CH2C(CH3)O* → CH3N(CH3)CH2C(CH3)O(g)", "times": "2", "rev-vdW-DF2": [1.6, 1.6, 3.7, 6.5, 8.5], "r²SCAN+rVV10": [2.11, 2.11, -1.7, 2.1, 4.8], "optB88-vdW": [1.68, 1.68, 2.9, 5.9, 7.9], "RPBE": [-0.38, 0.0, 13.0, 13.1, 13.1], "log10_prefactor": 20.6}, {"step": "2 H* → H2*, with no saddle by assumption", "note": "Many starts of H2* fell apart as they relaxed on the learned potential PET-MAD, so the simulation lets it split and rejoin with no saddle, beside any path that has one. DFT didn't test that.", "reaction_energy_eV": {"rev-vdW-DF2": 0.82, "r²SCAN+rVV10": 0.85, "optB88-vdW": 0.79, "RPBE": 0.76}}, {"step": "H2* → H2(g)", "rev-vdW-DF2": [0.26, 0.26, 11.8, 12.2, 12.4], "r²SCAN+rVV10": [0.35, 0.35, 10.9, 11.4, 11.7], "optB88-vdW": [0.2, 0.2, 12.5, 12.7, 12.9], "RPBE": [0.0, 0.0, 13.0, 13.1, 13.1], "log10_prefactor": 14.4}, {"step": "Ni* → Ni(s)", "reaction_energy_eV": {"rev-vdW-DF2": -1.17, "r²SCAN+rVV10": -1.26, "optB88-vdW": -1.11, "RPBE": -1.05}}]}]}, "competing_reactions": {"fastest_steps_of_each_reactant_and_ligand": {"Ni(dmap)2*": [{"step": "Ni(dmap)2* → Ni(CH3N(CH3)CH2C(CH3)O)(dmap)* + H*", "values": "as above"}, {"step": "Ni(dmap)2* → Ni(CH3N(CH2)CH2CH(CH3)O)(dmap)* + H*", "rev-vdW-DF2": [-0.37, 0.81, 5.6, 6.8, 7.7], "r²SCAN+rVV10": [-0.42, 0.89, 4.8, 6.2, 7.2], "optB88-vdW": [-0.21, 0.92, 4.5, 5.9, 6.9], "RPBE": [0.2, 1.14, 2.1, 4.0, 5.3], "bonds_at_the_saddle": "C–H 1.53 Å", "log10_prefactor": 14.0}, {"step": "Ni(dmap)2* + H* → Ni(dmap)* + Hdmap*", "note": "Its top is the highest of several saddles.", "rev-vdW-DF2": [0.39, 0.95, 4.1, 5.8, 7.0], "r²SCAN+rVV10": [0.66, 1.14, 2.0, 4.1, 5.5], "optB88-vdW": [0.41, 0.99, 3.7, 5.4, 6.7], "RPBE": [-0.14, 1.03, 3.2, 5.0, 6.3], "bonds_at_the_saddle": "Ni–O 1.96 Å, O–H 1.44 Å", "log10_prefactor": 14.1}, {"step": "Ni(dmap)2* → Ni(dmap)2(g)", "rev-vdW-DF2": [2.28, 2.28, -6.0, -1.9, 1.1], "r²SCAN+rVV10": [2.98, 2.98, -13.4, -7.9, -4.1], "optB88-vdW": [2.53, 2.53, -8.7, -4.0, -0.8], "RPBE": [-0.22, 0.0, 13.0, 13.1, 13.1], "log10_prefactor": 18.2}], "O2*": [{"step": "O2* → 2 O*", "rev-vdW-DF2": [-3.28, 0.04, 12.4, 12.4, 12.5], "r²SCAN+rVV10": [-3.46, 0.01, 12.7, 12.7, 12.7], "optB88-vdW": [-3.27, 0.04, 12.3, 12.4, 12.4], "RPBE": [-3.09, 0.07, 12.0, 12.1, 12.2], "bonds_at_the_saddle": "O–O 1.51 Å", "log10_prefactor": 12.7}, {"step": "O2* → O2(g)", "rev-vdW-DF2": [1.67, 1.67, -0.8, 2.2, 4.2], "r²SCAN+rVV10": [1.82, 1.82, -2.5, 0.8, 3.1], "optB88-vdW": [1.73, 1.73, -1.4, 1.7, 3.8], "RPBE": [0.91, 0.91, 7.3, 8.9, 10.0], "log10_prefactor": 16.9}], "CH3OH*": [{"step": "CH3OH* → CH3OH(g)", "rev-vdW-DF2": [0.58, 0.58, 10.4, 11.3, 11.9], "r²SCAN+rVV10": [0.75, 0.75, 8.6, 9.8, 10.6], "optB88-vdW": [0.63, 0.63, 9.8, 10.8, 11.5], "RPBE": [0.0, 0.0, 13.0, 13.1, 13.1], "log10_prefactor": 16.4}, {"step": "dmap* + CH3OH* → Hdmap* + CH3O*", "rev-vdW-DF2": [0.25, 0.47, 7.7, 8.4, 8.9], "r²SCAN+rVV10": [0.42, 0.57, 6.7, 7.5, 8.1], "optB88-vdW": [0.25, 0.43, 8.1, 8.7, 9.2], "RPBE": [0.13, 7.0, 7.8, 8.4], "bonds_at_the_saddle": "O–H 1.42 Å, O–H 1.07 Å", "log10_prefactor": 12.5}, {"step": "CH3OH* → CH2OH* + H*", "rev-vdW-DF2": [0.05, 0.81, 5.7, 6.9, 7.7], "r²SCAN+rVV10": [0.02, 0.98, 3.8, 5.4, 6.5], "optB88-vdW": [0.19, 0.91, 4.6, 6.0, 7.0], "RPBE": [0.42, 0.93, 4.5, 5.9, 6.9], "bonds_at_the_saddle": "C–H 1.56 Å", "log10_prefactor": 14.0}], "dmap*": [{"step": "dmap* + CH3OH* → Hdmap* + CH3O*", "values": "as above"}, {"step": "dmap* → CH3N(CH3)CH2C(CH3)O* + H*", "values": "as above"}, {"step": "dmap* → CH3N(CH2)CH2CH(CH3)O* + H*", "rev-vdW-DF2": [0.04, 0.88, 5.1, 6.4, 7.4], "r²SCAN+rVV10": [0.11, 0.9, 4.9, 6.3, 7.3], "optB88-vdW": [0.13, 0.99, 3.9, 5.5, 6.6], "RPBE": [0.28, 1.08, 2.9, 4.6, 5.9], "bonds_at_the_saddle": "C–H 1.53 Å", "log10_prefactor": 14.2}]}, "the_precursor_alone": {"about": "One dose and purge of the precursor on the clean face at 400 °C, in rev-vdW-DF2's simulation.", "gases_given_off_less_taken_up_per_nm2": {"CH3N(CH3)CH2C(CH3)O(g)": 92, "H2(g)": 63, "Ni(dmap)2(g)": -48, "HCN(g)": 3.1, "CO(g)": 2.8, "CO2(g)": 0.14, "C2H2(g)": 0.03}, "left_on_each_nm2": {"C2*": 4.7, "C*": 0.093}, "one_of_its_routes": "Ni(dmap)2(g) → Ni(s) + 2 CH3N(CH3)CH2C(CH3)O(g) + H2(g)", "steps": [{"step": "Ni(dmap)2(g) → Ni(dmap)2*", "values": "as above"}, {"step": "Ni(dmap)2* → Ni(CH3N(CH3)CH2C(CH3)O)(dmap)* + H*", "values": "as above"}, {"step": "Ni(CH3N(CH3)CH2C(CH3)O)(dmap)* → Ni(dmap)* + CH3N(CH3)CH2C(CH3)O*", "values": "as above"}, {"step": "Ni(dmap)* → Ni(CH3N(CH3)CH2C(CH3)O)* + H*", "rev-vdW-DF2": [0.11, 0.9, 5.8, 7.2, 8.2], "r²SCAN+rVV10": [0.34, 1.04, 4.4, 6.0, 7.2], "optB88-vdW": [0.17, 0.95, 5.3, 6.8, 7.8], "RPBE": [0.05, 0.99, 4.9, 6.4, 7.5], "bonds_at_the_saddle": "C–H 1.62 Å", "log10_prefactor": 15.1}, {"step": "Ni(CH3N(CH3)CH2C(CH3)O)* → Ni* + CH3N(CH3)CH2C(CH3)O*", "rev-vdW-DF2": [0.37, 0.68, 3.7, 4.9, 5.8], "r²SCAN+rVV10": [0.16, 0.35, 7.2, 7.8, 8.2], "optB88-vdW": [0.4, 0.71, 3.4, 4.7, 5.6], "RPBE": [1.12, 1.53, -5.4, -2.6, -0.6], "bonds_at_the_saddle": "Ni–O 2.56 Å", "log10_prefactor": 10.9}, {"step": "CH3N(CH3)CH2C(CH3)O* → CH3N(CH3)CH2C(CH3)O(g)", "times": "2", "values": "as above"}, {"step": "2 H* → H2*, with no saddle by assumption", "values": "as above"}, {"step": "H2* → H2(g)", "values": "as above"}, {"step": "Ni* → Ni(s)", "values": "as above"}]}, "by_thermodynamics": {"about": "Each reactant's most favourable overall reaction by itself or with the film, whatever its rate, among the calculated solids and this network's gases, by rev-vdW-DF2's free energy at 300 °C.", "Ni(dmap)2": {"reaction": "Ni(dmap)2(g) → Ni(s) + 3 C(s) + CO2(g) + N2(g) + 6 CH4(g)", "electronic energy, and free energy at 200, 300 and 400 °C with each gas at 1 bar, in eV": {"rev-vdW-DF2": [-3.19, -8.85, -9.89, -10.92], "r²SCAN+rVV10": [-3.03, -8.68, -9.73, -10.75], "optB88-vdW": [-3.25, -8.9, -9.94, -10.97], "RPBE": [-5.11, -10.76, -11.8, -12.83]}, "agreement": "The functionals agree on the sign at 300 °C, where they differ by up to 2.07 eV, or 20% of its mean size."}, "O2": {"reaction": "2 Ni(s) + O2(g) → 2 NiO(s)", "electronic energy, and free energy at 200, 300 and 400 °C with each gas at 1 bar, in eV": {"rev-vdW-DF2": [-2.99, -2.14, -1.96, -1.79], "r²SCAN+rVV10": [-5.02, -4.16, -3.99, -3.82], "optB88-vdW": [-3.4, -2.54, -2.37, -2.2], "RPBE": [-2.08, -1.22, -1.05, -0.88]}, "agreement": "The functionals agree on the sign at 300 °C, where they differ by up to 2.94 eV, or 126% of its mean size."}, "CH3OH": {"reaction": "CH3OH(g) → 1/4 CO2(g) + 3/4 CH4(g) + 1/2 H2O(g)", "electronic energy, and free energy at 200, 300 and 400 °C with each gas at 1 bar, in eV": {"rev-vdW-DF2": [-0.68, -0.99, -1.04, -1.09], "r²SCAN+rVV10": [-0.7, -1.01, -1.06, -1.11], "optB88-vdW": [-0.68, -0.99, -1.04, -1.1], "RPBE": [-0.78, -1.09, -1.15, -1.2]}, "agreement": "The functionals agree on the sign at 300 °C, where they differ by up to 0.11 eV, or 10% of its mean size."}}, "decomposition_in_the_gas": {"method": "Single points in Gaussian bases in our DFT code, on PBE0-D3(BJ) structures, for the single steps that a search with the learned potential OrbMol-v2 found likeliest. Saddles have transition-state theory's rates, and bonds that break without one a ceiling, from rejoining at every collision. The rates are for 10 Pa of the vapour in 100 Pa of N2, and are forward ones alone, so less is lost where the products rejoin. Surfaces, chains and routes of several steps aren't counted, and can be far faster. Against 5 measured rates of silanes' and aluminium alkyls' eliminations at high pressure, the rates were off by a mean factor of 18.1 in ωB97M-V, 19.8 in PBE0-D3(BJ) and 86.0 in r²SCAN-D4. As free-energy barriers, in ωB97M-V, 8 differences between them of over 0.2 eV (0.68 on average) were 29% off, and 100% had the right sign. So ωB97M-V missed our pass mark (tenfold, with differences under 50% off and 85% right in sign). No transition metal's rate was checked, nor the slowing at low pressure. These rates aren't in the simulation.", "Ni(dmap)2": {"fastest_at_400_°C": "Ni(dmap)2 → NiH(dmap) + CH3N(CH3)CH2C(CH3)O", "doubts": ["Some of these results are doubtful; see the notes after them."], "log10 of the calculated channels' forward rate per second at 200, 300 and 400 °C": {"ωB97M-V": [-4.7, -1.4, 0.9], "PBE0-D3(BJ)": [-3.3, -0.3, 1.9], "r²SCAN-D4": [-3.3, 0.2, 2.5], "ωB97M(2)": [-8.7, -3.2, 0.1], "CCSD(T)": [-6.8, -1.6, 0.8]}, "notes_on_the_results": {"doubts": ["The total lacks Ni(dmap)2 → Ni(dmap)(CH3) + CH3N(CH3)CH2CHO, which has no rate but may be faster.", "The fastest channel, Ni(dmap)2 → NiH(dmap) + CH3N(CH3)CH2C(CH3)O, needs a change of spin, so its real rate may be lower by many powers of ten.", "ωB97M-V's energy of Ni(dmap)2 → NiH(dmap) + CH3N(CH3)CH2C(CH3)O is 44 kJ/mol below CCSD(T)'s 293 (both electronic), so the main value is unsure.", "The energy of Ni(dmap)2 → NiH(dmap) + CH3N(CH3)CH2C(CH3)O by ωB97M(2) lies 49 kJ/mol outside the other functionals' 243 to 262 (all electronic). Either side may be wrong."]}}, "O2": {"fastest_at_400_°C": "O2 → 2 O", "log10 of a ceiling on the calculated channels' forward rate per second at 200, 300 and 400 °C": {"ωB97M-V": [-48.3, -38.7, -32.0], "PBE0-D3(BJ)": [-49.1, -39.4, -32.5], "r²SCAN-D4": [-51.4, -41.2, -34.1], "ωB97M(2)": [-47.9, -38.4, -31.7], "CCSD(T)": [-45.8, -36.6, -30.2]}}, "CH3OH": {"fastest_at_400_°C": "CH3OH → CH3 + OH", "log10 of a ceiling on the calculated channels' forward rate per second at 200, 300 and 400 °C": {"ωB97M-V": [-27.2, -20.1, -15.0], "PBE0-D3(BJ)": [-26.3, -19.3, -14.4], "r²SCAN-D4": [-24.5, -17.9, -13.2], "ωB97M(2)": [-27.5, -20.3, -15.2], "CCSD(T)": [-26.8, -19.7, -14.8]}}}}, "simulated_growth": {"about": "Simulated every 25 °C. Growth is the metal's atoms a nm² in the last cycle, and counts from 0.15. It's unlimited, as in chemical vapour deposition, if it's over 30 or if a dose of the precursor by itself still deposits over a quarter as much after 200 to 1,900 s of it, on the shared steps, which lack any traps or routes that this cycle's add. That deposit may then still be changing, by tenfold or more. What one reactant deposits otherwise is named at about that share, and etching is a net loss of the metal. Such rates assume an endless supply of gas. Self-limited growth needn't be saturated, since the cycle may clear the residues that stop a reactant by itself. A window is where growth is self-limited, the metal's share of the deposit is within 9 at.% of the film's, the precursor doesn't go on depositing with its residues, and no foreign solid is named. One is named only if it's favoured at the end of every dose (in unlimited growth, of the precursor's), among the elements and the incomplete set of compounds, nearly all binary, that were calculated. The face also has to hold over one atom a nm² of each of its foreign elements, even if only in whole ligands, so a solid may be favoured within a window too. Of several, the one that gains most for each of its atoms is named, though another may be more stable. Wherever growth passed those tests as self-limited, up to five cycles were also run with the precursor's dose 100 times as long, and likewise with that of any co-reactant with Al or Zn. The precursor's part of a deposit is its metal, and that co-reactant's is all the rest. Unless that part was then under 4.5 atoms a nm², or under 7.5 times the usual growth, whole runs followed with the dose 10 and 100 times as long, and one that swings gives its mean. A rise from one length to the next is steep if each usual dose's length adds over 0.15 atoms a nm², and over a quarter of the usual growth. Growth doesn't count as self-limited where that part passes 45 atoms a nm² (80 for the precursor on a metal, with a co-reactant of Si or B, or with one of Al or Zn where the precursor alone deposits under 0.15) with or after a steep rise, even if it then levels off. Where the hundredfold dose gave under 45, but over 13.5 and over 22.5 times the usual growth, a dose 1,000 times as long was run too, which counts only if its own rise is steep. All those runs start from the clean face, which a longer dose can poison sooner, so a rise can be missed. The amounts are given up to 400 °C, and not for the further runs. All four functionals put every checked deposition from a halide, a carbonyl or RuO4 too far uphill, by about half of its enthalpy's mean size, so a lack of growth, or etching, may be false even where they agree.", "doubt": "With no Hubbard U, rev-vdW-DF2 forms NiO from its elements with a static energy of -1.50 eV, 40% less in size than r²SCAN+rVV10's -2.51, so it may miss an oxide. The precursor's carbon has no sink in the model's main runs, so any that stays shuts the face, and limits the growth by assumption. A lack of deposition by the precursor alone, or a window's upper end, is therefore no sign that it's stable. In the other limit, if its carbon can also become graphite with no barrier, which may be too easy, the precursor alone first goes on depositing at 150 °C in rev-vdW-DF2. Only bare C atoms and chains become graphite, so any other fragments can jam the face, and delay that by over 100 K. NiO leaves as fast as its vapour pressure in the model allows at 550 to 650 °C in RPBE. That rate is an upper bound, and the pressure can be several powers of ten off, so any etching, onset or end of growth there is unsure. Growth counts as self-limited at 375 to 475 °C in rev-vdW-DF2, though it's unlimited at a lower temperature. Only thresholds tell the two apart, so it may still rise in step with the dose. Growth counts as self-limited at 225 °C in rev-vdW-DF2, but may not be saturated, since at up to 100 K less the deposit rises steeply with a longer dose. Near or below the simulated amounts of O*, DFT's layers rebuild the face or react, so their saturation is unsure, and a real face may go on reacting. Whether rev-vdW-DF2 has a window rests on which adsorbates are assumed to crowd each other.", "rev-vdW-DF2": {"outcomes": {"50 to 150 °C": "no growth of Ni, with solid NiO favoured", "175 °C": "self-limited growth", "200 °C": "growth; the deposit rises steeply with a longer dose of Ni(dmap)2, to several layers", "225 °C": "self-limited growth", "250 to 350 °C": "unlimited growth, with solid C favoured", "375 to 475 °C": "self-limited growth", "500 to 550 °C": "unlimited growth, with solid C favoured", "575 to 650 °C": "unlimited growth, with solid C favoured; the precursor by itself deposits more if its residues can form Ni3C (which is unstable to its elements at 300 °C, and so stands for an impure film)"}, "°C": [100, 150, 200, 250, 300, 350, 400], "Ni in a cycle": [0, 0, 3.5, 30, 33, 31, 27], "Ni from the precursor alone, with no sink for its carbon": [0, 0, 0, 0.0098, 0.024, 0.048, 0.12], "the same if its residues can form solids": [0, 0, 0.37, 0.51, 0.67, 0.75, 0.88], "Ni from the precursor alone, if its residues can form solids, and its carbon graphite, with no barrier": [0, 0.19, 0.34, 0.46, 0.6, 0.7, 0.84], "atoms a nm² in a cycle with longer doses of Ni(dmap)2": {"175 °C": {"times as long": [1, 10, 100], "Ni": [3.2, 8.1, 42]}, "200 °C": {"times as long": [1, 10, 100], "Ni": [3.5, 23, 57]}}, "C left in broken ligands by its first dose": [11, 11, 11, 9.6, 7.8, 8.6, 9.5], "at_150_°C_where_the_cycles_give_no_growth": {"left_on_each_nm2": {"O*": 9.5, "NiO(dmap)*": 2.4}}}, "r²SCAN+rVV10": {"outcomes": {"50 to 125 °C": "no growth of Ni, with solid NiO favoured", "150 °C": "no growth of Ni", "175 to 400 °C": "self-limited growth", "425 to 650 °C": "no growth of Ni"}, "°C": [100, 150, 200, 250, 300, 350, 400], "Ni in a cycle": [0, 0.041, 0.68, 3.3, 2.8, 1.7, 0.32], "Ni from the precursor alone, with no sink for its carbon": [0, 0, 0, 0, 0, 0, 0], "Ni from the precursor alone, if its residues can form solids, and its carbon graphite, with no barrier": [0.021, 0.028, 1.9, 11, 120, 1100, 7400], "atoms a nm² in a cycle with longer doses of Ni(dmap)2": {"175 °C": {"times as long": [1, 10, 100], "Ni": [0.16, 1.3, 4.8]}}, "C left in broken ligands by its first dose": [11, 12, 11, 9.3, 9.0, 9.1, 9.5], "at_150_°C_where_the_cycles_give_no_growth": {"left_on_each_nm2": {"CO*": 9.2, "O*": 4.8, "CN*": 0.12, "H*": 0.058}, "most_limiting_step": "CO* → CO(g), in the dose and purge of Ni(dmap)2. Its barrier on the bare face is 2.03 eV. Made ten times faster both ways, it raises the growth a few cycles later from 0.041 to 0.14, the most of 47 tried that pile up no residue. Over the last 20 of 200 more cycles the mean growth is 0.15 with that haste, and 0.041 without."}}, "optB88-vdW": {"outcomes": {"50 to 150 °C": "no growth of Ni, with solid NiO favoured", "175 to 200 °C": "self-limited growth", "225 to 650 °C": "unlimited growth, with solid C favoured"}, "°C": [100, 150, 200, 250, 300, 350, 400], "Ni in a cycle": [0, 0, 23, 45, 32, 34, 38], "Ni from the precursor alone, with no sink for its carbon": [0.024, 0, 0.021, 0.27, 0.66, 3.6, 12], "the same if its residues can form solids": [0.024, 0, 0.84, 2.0, 3.5, 4.1, 4.4], "Ni from the precursor alone, if its residues can form solids, and its carbon graphite, with no barrier": [0.024, 0.25, 0.8, 1.8, 2.9, 3.6, 4.0], "C left in broken ligands by its first dose": [11, 11, 11, 10, 7.4, 8.9, 9.4], "at_150_°C_where_the_cycles_give_no_growth": {"left_on_each_nm2": {"O*": 9.5, "CN*": 1.9, "NiO(dmap)*": 1.8}}}, "RPBE": {"outcomes": {"50 to 200 °C": "no growth of Ni, with solid NiO favoured", "225 to 575 °C": "no growth of Ni", "600 to 650 °C": "etching"}, "°C": [100, 150, 200, 250, 300, 350, 400], "Ni in a cycle": [0, 0, 0, 0, 0, 0, 0], "Ni from the precursor alone, with no sink for its carbon": [0, 0, 0, 0, 0, 0, 0], "Ni from the precursor alone, if its residues can form solids, and its carbon graphite, with no barrier": [0, 0, 0, 0, 0, 0, 0], "C left in broken ligands by its first dose": [0, 0, 0, 0, 0, 0, 0], "at_400_°C_where_the_cycles_give_no_growth": {"left_on_each_nm2": {"O*": 5.2}, "most_limiting_step": "Ni(dmap)2* → Ni(CH3N(CH3)CH2C(CH3)O)(dmap)* + H*, in the dose and purge of Ni(dmap)2. Its barrier on the bare face is 0.63 eV. Made ten times faster both ways, it raises the growth a few cycles later from 0.0001 to 0.00099, the most of 26 tried that pile up no residue. Over the last 20 of 200 more cycles the mean growth is 0.00099 with that haste, and 0.0001 without."}}, "rev-vdW-DF2, if every adsorbate crowds every other": {"50 to 100 °C": "no growth of Ni, with solid NiO favoured", "125 to 175 °C": "no growth of Ni, with solid C favoured", "200 °C": "no growth of Ni, with solid C favoured; the precursor by itself deposits more if its residues can form Ni3C (which is unstable to its elements at 300 °C, and so stands for an impure film)", "225 to 375 °C": "no growth of Ni, with solid NiO favoured; the precursor by itself deposits more if its residues can form Ni3C (which is unstable to its elements at 300 °C, and so stands for an impure film)", "400 to 650 °C": "no growth of Ni; the precursor by itself deposits more if its residues can form Ni3C (which is unstable to its elements at 300 °C, and so stands for an impure film)"}}, "one_simulated_cycle": {"about": "Cycle 7 of rev-vdW-DF2's simulation at 225 °C, on each nm². Only the largest amounts are given.", "doses": [{"dose": "Ni(dmap)2", "gases_given_off_less_taken_up": {"CH3N(CH3)CH2C(CH3)O(g)": 22, "H2(g)": 15, "Ni(dmap)2(g)": -11, "CO(g)": 3.3, "HCN(g)": 0.82, "CO2(g)": 0.05}, "left_after_its_purge": {"CO*": 6.7, "O*": 4.6, "CHC*": 0.92, "C2*": 0.3}}, {"dose": "O2", "gases_given_off_less_taken_up": {"CO2(g)": 9.2, "O2(g)": -8.4, "H2O(g)": 0.29, "H2(g)": 0.19}, "left_after_its_purge": {"O*": 9.5}}, {"dose": "CH3OH", "gases_given_off_less_taken_up": {"H2(g)": 23, "CH3OH(g)": -13, "CO2(g)": 2.9, "H2O(g)": 1.9, "CO(g)": 0.48, "HCHO(g)": 0.072, "HCN(g)": 0.014}, "left_after_its_purge": {"CO*": 9.2, "O*": 4.7}}]}, "simulated_window_up_to_400_°C": {"rev-vdW-DF2": "175, 225 and 375 to 400 °C", "r²SCAN+rVV10": "175 to 400 °C", "optB88-vdW": "175 to 200 °C", "RPBE": "none", "agreement": "The functionals disagree on whether there is one.", "rev-vdW-DF2, if every adsorbate crowds every other": "none", "what the precursor's own deposition leaves of each window if its carbon can also become graphite with no barrier": {"rev-vdW-DF2": "175, 225 and 375 to 400 °C", "r²SCAN+rVV10": "none", "optB88-vdW": "175 to 200 °C"}, "caveat": "Within rev-vdW-DF2's window, a long dose of the precursor by itself favours solid C. It might go on decomposing on that solid, which the model can't show, so a real window may end far lower.", "solids_within_a_cycle": "At 225 °C rev-vdW-DF2 favours solid C after Ni(dmap)2, by 0.87 eV an atom; and NiO after O2, by 0.45 eV an atom; and C after CH3OH, by 0.61 eV an atom. The model keeps such atoms on top, for another dose to remove, so a real film may be less pure, or that solid."}}